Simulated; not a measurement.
{"material": "amorphous Hf₄₀Si₃₇Al₂₃ oxide", "family": "amorphous high-κ oxides", "design": {"base": "Hf", "second": "Al", "second_percent": 23, "third": "Si", "third_percent": 37, "fourth": null, "fourth_percent": 0, "nitrogen": 0}, "nominal_atomic_percent": {"Al": 7.97, "Hf": 13.86, "O": 65.34, "Si": 12.82}, "method": "One cell of this glass, which learned potentials quenched from the melt and DFT then relaxed. One cell's values scatter about the glass's. Springs kept the hot anions from pairing. So fast a quench leaves more disorder than a real glass has, and the composition may really crystallise or unmix. VASP then calculated the cells in r²SCAN+rVV10 at one k-point, without spin. A cell counts as relaxed if no force is over 0.15 eV/Å. A learned potential proposes how the ions follow a strain or a field, and directions in which it slides are pinned. That can leave one cell's modulus a fifth too high. The moduli are Voigt's averages, an upper bound. Neighbours are counted within 1.32 times the cation's usual distance to its three nearest anions, and their means are over the cations. The mean bond length averages each kind of bond's median. The formation energy is from the elements' crystals and molecules, whose runs had their own cutoff and k-meshes, with no correction. The electrons' responses are plain r²SCAN's. The spectrum is of independent electrons on a finer mesh, with the empty bands raised by HSE06's shift. Tauc's line is fitted where α is 30,000 to 200,000 per cm, and no gap is given where it ends well below the cells' lowest transitions. The index is at 633 nm, from ε∞ in a finite field, with that spectrum's dispersion.", "check_against_measurements": {"summary": "Against measurements on dense films and bulk glasses of oxides and oxynitrides, this method's mean error, and its root-mean-square error in a change, were: density 1% low and 5% (45 cases); Young's modulus 18% low and 21% (29 cases); index 1% high and 3% (34 cases); dielectric constant κ 3% low and 37% (76 cases); Tauc gap 13% low and 23% (31 cases, and 1 with no value). Over amorphous materials of all sorts, they were 1% high and 2% for 50 bond lengths, and 1% high and 13% for 53 coordination numbers. No formation energy or thermal conductivity was compared.", "properties": {"density": {"bar": "met", "least_change_taken_as_resolved": "12%"}, "Young's modulus": {"bar": "missed, with an error in a change of 21% (23% among films), against a bar of 11% and 64% for predicting no change", "least_change_taken_as_resolved": "26%"}, "refractive index": {"bar": "missed, with an error in a change of 4.1% among films, against a bar of 3.5% and 19% for predicting no change", "least_change_taken_as_resolved": "7%"}, "dielectric constant κ": {"bar": "missed, with an error in a change of 37% (45% among films), against a bar of 15% and 90% for predicting no change", "least_change_taken_as_resolved": "57%"}, "Tauc gap": {"bar": "missed, with an error in a change of 23%, against a bar of 9% and 39% for predicting no change", "least_change_taken_as_resolved": "26%"}, "mean bond length": {"bar": "missed, with an error in a change of 2.7% among films, against a bar of 2% and 22% for predicting no change", "least_change_taken_as_resolved": "4%"}, "mean coordination number": {"bar": "missed, with an error in a change of 13% (15% among films), against a bar of 10% and 69% for predicting no change", "least_change_taken_as_resolved": "17%"}}}, "atoms_in_the_cell": {"Al": 8, "Hf": 14, "O": 66, "Si": 13}, "density_g_per_cm3": 5.403, "youngs_modulus_gpa": 130.299, "mean_coordination": 4.943, "mean_bond_length_angstrom": 1.896, "formation_energy_ev_per_atom": -3.314, "static_dielectric_constant": 9.021, "refractive_index": 1.776, "tauc_gap_ev": 5.966, "bulk_modulus_gpa": 94.145, "shear_modulus_gpa": 51.326, "electronic_dielectric_constant": 3.09, "hse06_gap_between_levels_at_gamma_ev": 5.744, "failures": [], "structure_from_the_learned_potential": {"cubic_cell_side_angstrom": 10.848, "positions_angstrom": {"Al": [[0.115, 8.637, 2.721], [6.501, 1.125, 10.298], [4.197, 5.65, 8.466], [5.854, 3.725, 3.898], [10.678, 3.448, 2.356], [2.031, 10.051, 1.06], [2.506, 6.271, 2.47], [8.283, 8.999, 2.153]], "Hf": [[7.647, 1.523, 2.836], [2.384, 4.032, 10.737], [5.843, 7.08, 3.01], [4.741, 8.837, 10.684], [0.521, 3.692, 7.94], [6.723, 9.876, 4.807], [3.67, 5.358, 5.109], [2.659, 8.77, 4.291], [6.19, 7.428, 7.057], [2.668, 2.803, 3.244], [1.498, 7.119, 10.16], [2.67, 0.622, 6.639], [9.594, 0.41, 0.794], [1.458, 6.565, 7.11]], "O": [[1.049, 5.175, 9.396], [1.023, 2.126, 6.748], [8.845, 10.573, 2.642], [3.85, 1.387, 2.629], [10.296, 7.62, 6.498], [10.483, 7.433, 10.759], [7.954, 6.491, 6.965], [7.535, 6.086, 2.616], [9.563, 2.139, 1.919], [1.94, 0.23, 8.425], [7.761, 0.962, 5.071], [2.307, 5.939, 0.757], [5.338, 2.294, 10.729], [2.387, 7.057, 5.494], [5.829, 10.492, 9.572], [7.523, 3.223, 4.282], [1.495, 2.618, 9.456], [6.063, 7.852, 5.14], [3.845, 4.317, 9.471], [1.355, 3.211, 1.512], [4.79, 5.96, 6.798], [7.55, 1.676, 9.064], [4.578, 0.444, 7.268], [9.465, 7.715, 2.604], [7.949, 6.703, 10.39], [4.243, 3.355, 4.597], [1.477, 7.626, 2.719], [2.697, 8.706, 0.023], [6.828, 8.813, 2.986], [9.993, 5.039, 2.329], [10.638, 0.648, 10.0], [0.581, 3.042, 3.898], [9.265, 6.024, 4.662], [0.285, 9.873, 1.455], [6.593, 9.643, 6.929], [2.446, 9.694, 6.016], [7.469, 4.396, 9.133], [6.14, 4.844, 0.437], [6.075, 0.413, 3.254], [3.81, 7.085, 3.432], [0.398, 9.145, 4.375], [9.638, 3.155, 8.548], [2.106, 1.474, 4.789], [8.675, 9.343, 4.993], [5.748, 6.37, 9.099], [5.536, 5.394, 4.162], [7.491, 3.059, 6.901], [2.781, 9.989, 2.623], [10.361, 10.081, 6.88], [2.302, 4.771, 6.764], [4.874, 8.654, 8.381], [4.524, 9.799, 4.19], [3.857, 3.843, 1.431], [4.851, 10.178, 1.239], [9.072, 8.552, 8.777], [10.484, 0.639, 4.736], [7.594, 0.917, 0.808], [8.543, 9.157, 0.406], [6.199, 3.045, 2.274], [2.869, 6.823, 8.603], [2.209, 0.651, 0.168], [5.344, 7.471, 1.042], [9.76, 2.773, 5.694], [10.508, 5.314, 6.926], [0.801, 8.183, 8.441], [2.42, 4.905, 3.55]], "Si": [[1.356, 0.987, 9.7], [6.834, 5.563, 10.022], [0.391, 2.015, 5.174], [9.063, 6.111, 3.048], [8.036, 3.05, 8.45], [5.442, 10.151, 7.993], [10.298, 8.728, 7.735], [9.022, 7.905, 10.29], [9.363, 6.278, 6.236], [10.124, 10.012, 5.236], [5.356, 3.49, 0.912], [4.445, 10.741, 2.758], [8.194, 2.454, 5.591]]}}, "structure_relaxed_by_dft": {"cubic_cell_side_angstrom": 10.832, "positions_angstrom": {"Al": [[0.118, 8.632, 2.706], [6.499, 1.119, 10.288], [4.189, 5.645, 8.454], [5.829, 3.699, 3.904], [10.657, 3.445, 2.34], [2.033, 10.048, 1.056], [2.501, 6.262, 2.462], [8.257, 8.993, 2.155]], "Hf": [[7.643, 1.524, 2.833], [2.384, 4.029, 10.722], [5.832, 7.062, 3.012], [4.73, 8.832, 10.665], [0.556, 3.702, 7.911], [6.705, 9.862, 4.802], [3.65, 5.344, 5.108], [2.649, 8.754, 4.284], [6.176, 7.41, 7.045], [2.652, 2.797, 3.229], [1.501, 7.114, 10.148], [2.678, 0.621, 6.618], [9.571, 0.405, 0.787], [1.447, 6.584, 7.101]], "O": [[1.058, 5.183, 9.379], [1.034, 2.12, 6.728], [8.836, 10.559, 2.644], [3.851, 1.391, 2.627], [10.287, 7.622, 6.496], [10.47, 7.435, 10.741], [7.942, 6.473, 6.946], [7.526, 6.075, 2.617], [9.542, 2.138, 1.913], [1.956, 0.233, 8.406], [7.743, 0.94, 5.094], [2.315, 5.929, 0.753], [5.34, 2.297, 10.703], [2.38, 7.039, 5.475], [5.827, 10.478, 9.559], [7.492, 3.202, 4.3], [1.496, 2.619, 9.435], [6.048, 7.821, 5.126], [3.837, 4.302, 9.444], [1.346, 3.192, 1.496], [4.769, 5.949, 6.785], [7.598, 1.653, 9.087], [4.59, 0.444, 7.244], [9.451, 7.715, 2.589], [7.938, 6.698, 10.383], [4.216, 3.337, 4.605], [1.474, 7.617, 2.707], [2.691, 8.697, 0.036], [6.805, 8.802, 2.983], [9.996, 5.046, 2.306], [10.634, 0.637, 9.986], [0.568, 3.044, 3.886], [9.275, 6.025, 4.643], [0.286, 9.875, 1.452], [6.588, 9.604, 6.925], [2.43, 9.671, 6.017], [7.472, 4.37, 9.164], [6.118, 4.854, 0.457], [6.07, 0.414, 3.265], [3.801, 7.076, 3.419], [0.398, 9.128, 4.365], [9.652, 3.17, 8.532], [2.089, 1.455, 4.761], [8.659, 9.311, 4.973], [5.75, 6.347, 9.071], [5.509, 5.37, 4.148], [7.481, 3.044, 6.921], [2.771, 9.98, 2.624], [10.336, 10.087, 6.863], [2.28, 4.766, 6.76], [4.856, 8.638, 8.374], [4.516, 9.783, 4.194], [3.847, 3.834, 1.435], [4.845, 10.167, 1.238], [9.05, 8.551, 8.763], [10.459, 0.638, 4.702], [7.562, 0.899, 0.829], [8.52, 9.154, 0.407], [6.191, 3.036, 2.278], [2.868, 6.822, 8.589], [2.228, 0.66, 0.162], [5.33, 7.462, 1.032], [9.742, 2.758, 5.688], [10.497, 5.311, 6.906], [0.804, 8.192, 8.436], [2.408, 4.898, 3.537]], "Si": [[1.365, 0.99, 9.68], [6.825, 5.554, 10.02], [0.388, 2.006, 5.158], [9.061, 6.115, 3.03], [8.053, 3.039, 8.463], [5.44, 10.132, 7.984], [10.284, 8.74, 7.729], [9.006, 7.903, 10.278], [9.355, 6.274, 6.219], [10.101, 9.997, 5.215], [5.35, 3.485, 0.916], [4.442, 10.726, 2.76], [8.173, 2.435, 5.607]]}}, "run_times": ["melt and quench on the learned potential PET-MAD-S 1.6 (with VASP's single points, to correct its pressure), 6 runs (101 atoms): 5,868 to 7,641 s each on 4 vCPUs (AMD EPYC).", "r²SCAN+rVV10 relaxation in VASP, 6 runs (101 atoms): 303 to 621 s each on 16 vCPUs (AMD EPYC, Intel Xeon).", "r²SCAN response to a field in VASP, 4 runs (101 atoms): 960 to 1,529 s each on 16 vCPUs (AMD EPYC).", "r²SCAN+rVV10 force constants in VASP, 4 runs (101 atoms): 425 to 1,202 s each on 16 vCPUs (AMD EPYC, Intel Xeon).", "r²SCAN+rVV10 elastic constants in VASP, 6 runs (101 atoms): 763 to 1,156 s each on 16 vCPUs (AMD EPYC, Intel Xeon).", "HSE06 levels in VASP, 4 runs (101 atoms): 136 to 212 s each on 16 vCPUs (AMD EPYC, Intel Xeon).", "r²SCAN optical spectrum in VASP, 4 runs (101 atoms): 438 to 664 s each on 16 vCPUs (AMD EPYC)."]}